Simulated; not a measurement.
{"title": "A matched pair for the selective deposition of Mo: MoCl₅, with Hacac as the inhibitor, on Mo(110) and on TiO₂", "precursor": "MoCl₅ [molybdenum pentachloride]", "inhibitor": "Hacac [acetylacetone (enol)]", "co-reactant": "H₂ [hydrogen]", "series": ["Selective deposition: MoCl₅ [molybdenum pentachloride], after each inhibitor, on two surfaces. The first is bare Mo(110), and the second is amorphous TiO₂ with 4.1 OH per nm²", "Selective deposition: MoCl₅ [molybdenum pentachloride], after Hacac [acetylacetone (enol)], on two surfaces. The first is bare Mo(110), and the second is each member in turn"], "method": "Plane-wave PAW DFT, on periodic slabs. Learned potentials quenched any glass and proposed the poses and paths, and r²SCAN+rVV10 refined the lowest, so it gives the structures, bond lengths and charges. The other functionals' energies are single points on those structures, with hybrids only where the slab has a gap. A lower pose or path may exist, and only a few sorts of first reaction were searched. On a layer those were up to three sorts at what is left of the surface, and one attack on the inhibitor.", "known_errors": "Such calculations failed our test of whether they predict a measured selectivity. A kinetic rule, which we fixed beforehand, turned their energies into a call of growth on one surface, on the other, or with no selectivity. It was right for 22 of 50 published cases (44%), where always saying “no selectivity” is right for 25. Of the 25 selective cases it got 6 and had 3 backwards, and it called 9 of the other 25 selective. Where all the functionals agreed it was right for 19 of 38. On 24 further cases it got 11, as does that same guess. This tests the slabs, the energies and that rule together, and says nothing of any one energy's accuracy. The simpler comparisons of rates that are given here weren't tested themselves, and neither they nor the methods' agreement should be read as a forecast of whether or where a film grows. Each surface is one small, ideal patch, which is taken to stay as it is. A rate is that of the most reactive site that was found, however scarce, so a face with few such sites can seem as reactive as one with many. Steps, grain boundaries, dirt, later reactions, the precursor's decomposition in the gas and the growth of nuclei are left out, so a ratio of first steps' rates isn't a film's selectivity. This method's transition states missed our check against measurements: r²SCAN+rVV10 put 18 of 19, mostly of small molecules on silicon and metals, lower against the gas than experiments do, and was off by 0.38 eV on average (76% of their mean size, or 3.7 decades in a rate at 250 °C), and rev-vdW-DF2 by 0.30 eV (59%). A second check judged r²SCAN+rVV10's mean errors by pass marks that we fixed beforehand. Its measurements are mostly of small molecules, and its desorptions mostly of weakly bound ones, near 200 K. The 55 free-energy barriers to desorption from metals were 22% off, mostly too high, which passes, but is no better than guessing one value for all (rev-vdW-DF2 was 30% off, mostly too low, and misses). Without Au and Ag r²SCAN+rVV10's error is 32%, which would miss. The 31 on bare oxides and graphite were 18% off, which passes (rev-vdW-DF2 was 29% off, and misses). The 20 prefactors of desorption were 1.5 decades off, mostly too high, which only just passes, but is no better than guessing one value for all. The 16 free-energy barriers to a first reaction on metals were 26% off, mostly too low, which misses (rev-vdW-DF2 was 26% off, mostly too low, and misses). The 14 free-energy barriers to a layer's decomposition on metals were 51% off, mostly too high, which misses, and is no better than guessing one value for all (rev-vdW-DF2 was 50% off, and misses). The worst was four times too high, in a perfect layer that left its fragments no free site, and 3 more layers gave no value. The 10 chances that a precursor reacts at a collision were 4.2 decades off, too high in 8, which misses, and is no better than guessing one value for all (rev-vdW-DF2 was 4.0 decades off, too high in 8, and misses). About half of those references are our estimates from the dose that saturates a face, whereas the calculation is for its best site. The 12 chances that H₂ or CH₄ reacts at a collision with a metal were 1.6 decades off, too high in 12, which passes (rev-vdW-DF2 was 1.0 decades off, too high in 10, and passes). The 43 full layers' densities were 27% off, which misses. On metals the outcome was right for 42 of 43 molecules that react on heating, and 18 of 27 that leave whole, which misses. Another 5 of its slowest cases hadn't ended. No rate was checked for a precursor of Mo, Ru or Hf, on a native oxide, or for any precursor on a layer.", "definitions": "Energies are electronic ones, in eV, with no zero-point term. A binding energy, a top and a reaction energy count from the surface and the molecule apart, and are negative where they lie lower. A reaction's top is its highest saddle, or what stands in for one, and its products may lie higher still. Its barrier is that top above the whole molecule's bound state, as it's given. No barrier was searched between that state and the gas or a path's start, so the desorption barrier is taken as the binding's size. A reaction's values are those of the site where its path was followed, and its product may lie lower at another. A table of the fastest reaction's rates takes each method's own fastest at each temperature. But on a layer each reaction's way in from the gas was followed too, and gives the top where it's the harder step. A layer's loss counts from the intact layer, with any co-reactant apart. It's that of one of the better-held molecules, so a weaker one may go sooner, and the last ones later. A method that has no value for it is given r²SCAN+rVV10's in the fates. Those and the uptakes are a freshly dosed layer's, before any co-reactant. A star marks what is bound to the surface, and ·H a molecule or ligand that has taken up a hydrogen.", "rates": {"about": "Rates are by transition-state theory, from each named method's energies on r²SCAN+rVV10's structures, with a value for each temperature. The spread is the range of the methods' logarithms. rev-vdW-DF2 and optB88-vdW are close kin, so their agreement shows little. Gases are ideal, with their translation, rigid rotation, symmetry number and spin. Calculated vibrations are r²SCAN+rVV10's harmonic ones, of the whole molecule and of the surface's light atoms that it engages. A small imaginary one counts as real, and any under 50 cm⁻¹ is raised to that. Vibrations from the clean face are r²SCAN+rVV10's harmonic ones for the same sort of state without the inhibitor, so they leave out any entropy that crowding takes. Estimated vibrations come from a rule of ours, which turns a gas's rigid motions into soft vibrations and is fitted to calculated ones, so their prefactors are only typical ones. On 919 calculated states, most of them outside that fit, it misses the free energy's thermal part by 12% on average (about 13-fold in a rate at 280 °C), and by far more with bulky ligands, so it's shifted to match a like calculated state where there is one. Every site is taken to cover 0.2 nm², to match the calculated one, to ignore its neighbours and to trap each molecule that strikes it while it's empty. Desorption follows from that by detailed balance. “At once” marks a constant over kT/h, about 10¹³ s⁻¹, where this theory fails and no spread is given. A reaction's rate is how fast an unreacted site is converted for good, if that were its only reaction. A product can fall back until its by-product leaves, or until a further step uses it up, which is assumed to take a second. Only the time that a site spends unreacted is counted, so a rate can exceed that step's. A reaction with no barrier, whose product lies below the bound molecule, is taken straight from the gas, with no wait as that molecule, so its rate is an upper limit. A layer's group that leaves as a molecule counts as lost only once it's in the gas. An H atom that splits off an arriving molecule on a metal is assumed not to return. The rate includes the wait for a molecule, so it can't exceed the collisions, and methods that all reach that limit may still differ on the barrier. Tunnelling, other conformers and a weakly bound molecule's free gliding are left out, so the spread isn't the whole error. These are single steps on an ideal face, and not rates of growth.", "celsius": [250, 400, 550], "pressures_Pa": {"precursor": 10, "inhibitor": 100, "co-reactant": 100}}, "surfaces": {"Mo(110)": {"is": "bare Mo(110)", "work_function_eV": {"r²SCAN+rVV10": 4.74}}, "TiO₂": {"is": "amorphous TiO₂ with 4.1 OH per nm²", "note": "This is one patch of 1.5 nm² of one glass, whose sites differ from each other and from other patches'. It has a hollow about 5 Å deep. In r²SCAN+rVV10 its three water molecules gain 1.35, 1.05 and 0.44 eV in turn, so the last is too weakly bound to stay even in moist air, and the second would probably desorb in a hot, dry reactor.", "slab's_band_edges_from_the_vacuum_eV": {"r²SCAN+rVV10": {"highest_filled": -7.82, "lowest_empty": -4.6}, "HSE06-D3(BJ)": {"highest_filled": -8.55, "lowest_empty": -4.15}}}}, "precursor_on_the_clean_surfaces": {"Mo(110)": {"doubts": ["Some of these results are doubtful; see the notes after them."], "whole_molecule": {"held_by": "4 bonds between its Mo and the face's Mo and 8 bonds between its Cl and the face's Mo", "shortest_distances_Å": {"its Mo to the face's Mo": 2.58, "its Cl to the face's Mo": 2.41}, "its_most_stretched_bond": "Mo–Cl, by 16%", "bader_charge_of_the_bound_molecule_e": -1.8, "binding_energy_eV": {"r²SCAN+rVV10": -6.78, "rev-vdW-DF2": -6.31, "optB88-vdW": -6.23, "spread": "0.55 eV (8%)"}, "vibrations": "calculated", "desorption": {"log10_prefactor_per_second_at_400_C": 17.4, "log10_rate_constant_per_second": {"r²SCAN+rVV10": [-46.6, -32.3, -23.3], "rev-vdW-DF2": [-42.0, -28.8, -20.4], "optB88-vdW": [-41.3, -28.2, -19.9], "spread": [5.3, 4.1]}}}, "fastest_reaction_by_r²SCAN+rVV10_at_400_C": {"equation": "MoCl₅ → MoCl₄* + Cl*", "doubts": ["Some of these results are doubtful; see the notes after them."], "sort": "scission of its Mo–Cl bond", "bader_charge_of_the_gas's_atoms_at_its_end_e": -2.19, "reaction_energy_eV": {"r²SCAN+rVV10": -7.56, "rev-vdW-DF2": -6.98, "optB88-vdW": -6.85, "spread": "0.71 eV (9%)"}, "vibrations": "calculated", "notes_on_the_results": {"doubts": ["No barrier was found on the path to its product, so its rate is an upper limit."]}}, "notes_on_the_results": {"doubts": ["The search for poses also met a reacted state (MoCl₅ → MoCl₃* + Cl* + Cl*) at about -7.7 eV in r²SCAN+rVV10, below the bound molecule and every product on the surface that is given. No path to it is given, so the molecule may be held more firmly than these values and rates suggest."]}}, "TiO₂": {"cell": "1.46 nm², 117 atoms before the gas, 1×1 k-points and 540 eV", "doubts": ["Some of these results are doubtful; see the notes after them."], "whole_molecule": {"held_by": "1 bond between its Mo and the face's O, 2 bonds between its Cl and the face's Ti and 1 hydrogen bond between its Cl and the face's H", "shortest_distances_Å": {"its Mo to the face's O": 1.76, "its Cl to the face's Ti": 2.46, "its Cl to the face's H": 2.37}, "its_most_stretched_bond": "Mo–Cl, by 19%", "bader_charge_of_the_bound_molecule_e": -0.45, "binding_energy_eV": {"r²SCAN+rVV10": -1.52, "rev-vdW-DF2": -1.21, "optB88-vdW": -1.39, "HSE06-D3(BJ)": -1.62, "spread": "0.41 eV (27%)"}, "vibrations": "calculated", "desorption": {"log10_prefactor_per_second_at_400_C": 18.1, "log10_rate_constant_per_second": {"r²SCAN+rVV10": [4.8, 7.8, 9.6], "rev-vdW-DF2": [7.8, 10.1, 11.5], "optB88-vdW": [6.0, 8.7, 10.4], "HSE06-D3(BJ)": [7.0, 9.0]}}}, "fastest_reaction_by_r²SCAN+rVV10_at_400_C": {"equation": "O–H* + MoCl₅ → O–MoCl₄* + HCl", "sort": "exchange of its Cl with the face's O–H", "lengths_at_its_top_Å": {"O–H, parting": 1.07, "H–Cl, forming": 1.72, "Mo–O, forming": 1.89}, "reaction_energy_with_the_by_product_in_the_gas_eV": {"r²SCAN+rVV10": -1.39, "rev-vdW-DF2": -1.15, "optB88-vdW": -1.32, "HSE06-D3(BJ)": -1.6, "spread": "0.45 eV (32%)"}, "desorption_barrier_of_the_by_product_eV": {"r²SCAN+rVV10": 0.44, "rev-vdW-DF2": 0.35, "optB88-vdW": 0.41, "HSE06-D3(BJ)": 0.4, "spread": "0.09 eV (20%)"}, "vibrations": "calculated and estimated"}, "other_reactions": [{"equation": "MoCl₅ → MoCl₄* + Cl*, with one of the face's O pulled off it and onto the Mo", "r²SCAN+rVV10": {"reaction_energy_eV": -2.03}, "notes_on_the_results": {"doubts": ["At 400 °C its product mostly falls back."]}}], "notes_on_the_results": {"doubts": ["One of the face's protons moved to, or well towards, another atom under the bound molecule. The binding includes that, and no barrier to it was searched for.", "D3's coefficients for Mo switch near these structures, by a step of about 0.08 eV for each such atom, so HSE06-D3(BJ)'s values are less sure."]}}}, "inhibitor_on_the_clean_surfaces": {"Mo(110)": {"whole_molecule": {"held_by": "2 bonds between its O and the face's Mo and 6 bonds between its C and the face's Mo", "shortest_distances_Å": {"its O to the face's Mo": 2.04, "its C to the face's Mo": 2.22}, "its_most_stretched_bond": "C–O, by 10%", "bader_charge_of_the_bound_molecule_e": -1.25, "binding_energy_eV": {"r²SCAN+rVV10": -2.92, "rev-vdW-DF2": -2.55, "optB88-vdW": -2.43, "spread": "0.49 eV (17%)"}, "vibrations": "calculated", "desorption": {"log10_prefactor_per_second_at_400_C": 20.0, "log10_rate_constant_per_second": {"r²SCAN+rVV10": [-8.1, -1.8, 2.1], "rev-vdW-DF2": [-4.5, 1.0, 4.4], "optB88-vdW": [-3.3, 1.9, 5.2], "spread": [4.8, 3.7, 3.1]}}}, "fastest_reaction_by_r²SCAN+rVV10_at_400_C": {"equation": "Hacac → C₅H₇O₂* + H*, by C–H scission", "doubts": ["Some of these results are doubtful; see the notes after them."], "sort": "scission of one of its C–H bonds", "lengths_at_its_top_Å": {"C–H, parting": 1.49}, "bader_charge_of_the_gas's_atoms_at_its_end_e": -1.76, "reaction_energy_eV": {"r²SCAN+rVV10": -3.53, "rev-vdW-DF2": -3.11, "optB88-vdW": -3.0, "spread": "0.53 eV (15%)"}, "vibrations": "calculated", "log10_prefactor_per_second_at_400_C": 13.3, "notes_on_the_results": {"doubts": ["Its reaction energy is that of a lower form of the product, to which no way was calculated."]}}, "other_reactions": [{"equation": "Hacac → acac* + H*, by O–H scission"}]}, "TiO₂": {"cell": "1.46 nm², 117 atoms before the gas, 1×1 k-points and 540 eV", "whole_molecule": {"held_by": "2 bonds between its O and the face's Ti and 1 hydrogen bond between its H and the face's O", "shortest_distances_Å": {"its O to the face's Ti": 2.09, "its H to the face's O": 1.4}, "its_most_stretched_bond": "O–H, by 3%", "bader_charge_of_the_bound_molecule_e": 0.04, "binding_energy_eV": {"r²SCAN+rVV10": -1.24, "rev-vdW-DF2": -0.96, "optB88-vdW": -1.19, "HSE06-D3(BJ)": -1.18, "ωB97M-V": -1.22, "spread": "0.28 eV (23%)"}, "vibrations": "calculated", "desorption": {"log10_prefactor_per_second_at_400_C": 18.2, "log10_rate_constant_per_second": {"r²SCAN+rVV10": [7.4, 9.8, 11.3], "rev-vdW-DF2": [10.1, 11.9, 13.0], "optB88-vdW": [7.9, 10.2, 11.6], "HSE06-D3(BJ)": [8.0, 10.3, 11.7], "ωB97M-V": [7.5, 9.9, 11.4], "spread": [2.7, 2.1, 1.7]}}}, "fastest_reaction_by_r²SCAN+rVV10_at_400_C": {"equation": "OH* + Hacac → acac* + H₂O", "doubts": ["Some of these results are doubtful; see the notes after them."], "sort": "condensation of its O–H with the face's O–H group", "lengths_at_its_top_Å": {"O–H, parting": 1.11, "H–O, forming": 1.31, "Ti–O, forming": 2.32}, "reaction_energy_with_the_by_product_in_the_gas_eV": {"r²SCAN+rVV10": -0.07, "rev-vdW-DF2": 0.06, "optB88-vdW": -0.11, "HSE06-D3(BJ)": -0.06, "ωB97M-V": -0.01, "spread": "0.17 eV"}, "desorption_barrier_of_the_by_product_eV": {"r²SCAN+rVV10": 1.3, "rev-vdW-DF2": 1.12, "optB88-vdW": 1.19, "HSE06-D3(BJ)": 1.22, "ωB97M-V": 1.31, "spread": "0.19 eV (15%)"}, "vibrations": "calculated and estimated", "log10_prefactor_per_second_at_400_C": 13.0, "notes_on_the_results": {"doubts": ["Its rate has the by-product leave before the product takes its settled form. If the two go together, the reaction may last more readily than its rate says, by up to 1.6 decades in r²SCAN+rVV10 at 250 °C."]}}, "other_reactions": [{"equation": "Hacac → acac* + H*, by O–H scission", "r²SCAN+rVV10": {"reaction_energy_eV": -1.39}, "notes_on_the_results": {"doubts": ["No barrier was found.", "At 400 °C its product mostly falls back."]}}]}}, "inhibitor_layers": {"Mo(110)": {"form": "a layer of C₅H₇O₂ from Hacac, held by C–Mo and O–Mo bonds (Hacac → C₅H₇O₂* + ½ H₂)", "height_Å": 4.3, "bonds_to_the_face": {"C–Mo": {"for_each_molecule": 4.0, "mean_Å": 2.37}, "O–Mo": {"for_each_molecule": 4.6, "mean_Å": 2.19}}, "share_of_the_face_hidden_from_above": 0.97, "widest_opening_from_above_Å": 0.9, "widest_opening_with_one_missing_Å": 2.8, "energy_of_adding_the_first_eV": {"r²SCAN+rVV10": -3.29, "rev-vdW-DF2": -3.01, "optB88-vdW": -2.99, "spread": "0.30 eV (9%)"}, "loss_by_H₂": {"equation": "C₅H₇O₂* + H₂ → Hacac + H*", "doubts": ["Some of these results are doubtful; see the notes after them."], "reaction_energy_with_the_by_product_in_the_gas_eV": {"r²SCAN+rVV10": 1.3, "rev-vdW-DF2": 1.06, "optB88-vdW": 1.21, "spread": "0.24 eV (18%)"}, "vibrations": "calculated", "log10_rate_per_molecule_per_second": {"rev-vdW-DF2": [-2.2, -1.1], "optB88-vdW": [-4.4, -2.6]}, "notes_on_the_results": {"doubts": ["The layer is crowded, in that its weakest molecule gains 2.1 eV less than a lone one in r²SCAN+rVV10. Any one molecule's loss can relieve that, so a fast loss may only thin the layer."]}}}, "TiO₂": {"form": "a layer of C₅H₇O₂ from Hacac, held by O–Ti bonds, in place of some of the face's OH (Hacac + OH* → C₅H₇O₂* + H₂O)", "doubts": ["Some of these results are doubtful; see the notes after them."], "molecules_in_the_cell": 3, "molecules_per_nm2": 2.0, "height_Å": 3.3, "bonds_to_the_face": {"O–Ti": {"for_each_molecule": 2.0, "mean_Å": 2.01}}, "share_of_the_face_hidden_from_above": 0.64, "widest_opening_from_above_Å": 4.3, "widest_opening_with_one_missing_Å": 6.5, "face's_protons_left_in_the_cell": {"O–H": 3}, "energy_of_adding_the_first_eV": {"r²SCAN+rVV10": -1.05, "rev-vdW-DF2": -0.87, "optB88-vdW": -1.04, "HSE06-D3(BJ)": -1.08, "ωB97M-V": -1.09, "spread": "0.22 eV (21%)"}, "loss_by_heat": {"equation": "C₅H₇O₂* + H* → Hacac", "doubts": ["Some of these results are doubtful; see the notes after them."], "note": "In r²SCAN+rVV10 its top is crossed far faster than this, and the rate is set by the escape of what leaves.", "reaction_energy_with_the_by_product_adsorbed_eV": {"rev-vdW-DF2": 0.27, "optB88-vdW": 0.2, "HSE06-D3(BJ)": 0.27, "ωB97M-V": 0.29}, "reaction_energy_with_the_by_product_in_the_gas_eV": {"r²SCAN+rVV10": 1.89, "rev-vdW-DF2": 1.53, "optB88-vdW": 1.81, "HSE06-D3(BJ)": 1.9, "ωB97M-V": 2.01, "spread": "0.48 eV (25%)"}, "vibrations": "calculated", "log10_rate_per_molecule_per_second": {"r²SCAN+rVV10": [1.3, 5.1, 7.5], "rev-vdW-DF2": [4.8, 7.8, 9.6], "optB88-vdW": [2.1, 5.7, 7.9], "HSE06-D3(BJ)": [1.2, 5.0, 7.4], "ωB97M-V": [0.2, 4.2, 6.7], "spread": [4.6, 3.6, 2.9]}, "notes_on_the_results": {"doubts": ["A stretch of its way has no located saddle, and a higher one may lie there.", "The layer is crowded, in that its weakest molecule gains 1.0 eV less than a lone one in r²SCAN+rVV10. Any one molecule's loss can relieve that, so a fast loss may only thin the layer."]}}, "loss_by_H₂": {"equation": "C₅H₇O₂* + H₂ → Hacac + H*", "doubts": ["Some of these results are doubtful; see the notes after them."], "reaction_energy_with_the_by_product_in_the_gas_eV": {"r²SCAN+rVV10": 2.29, "rev-vdW-DF2": 2.09, "optB88-vdW": 2.37, "HSE06-D3(BJ)": 2.12, "ωB97M-V": 2.17, "spread": "0.28 eV (12%)"}, "vibrations": "calculated", "log10_rate_per_molecule_per_second": {"r²SCAN+rVV10": [-13.1, -8.4, -5.8], "rev-vdW-DF2": [-11.3, -7.6, -5.4], "optB88-vdW": [-13.9, -8.9, -6.0], "HSE06-D3(BJ)": [-11.5, -7.3, -5.1], "ωB97M-V": [-12.7, -8.9, -6.6], "spread": [2.6, 1.6, 1.5]}, "notes_on_the_results": {"doubts": ["The layer is crowded, in that its weakest molecule gains 1.0 eV less than a lone one in r²SCAN+rVV10. Any one molecule's loss can relieve that, so a fast loss may only thin the layer."]}}, "notes_on_the_results": {"doubts": ["Its first molecule's energy is -1.05 eV in r²SCAN+rVV10, where the separate calculation of its reactions on the clean face gave -0.50, at another site or in another pose or cell."]}}}, "precursor_on_a_full_layer": {"Mo(110)": {"cell": "1.54 nm², with 158 atoms in the slab and its layer, 2×2 k-points and a cutoff of 540 eV", "doubts": ["Some of these results are doubtful; see the notes after them."], "whole_molecule": {"held_by": "the charge that it has traded with the surface, with no bond or hydrogen bond, going by distances", "shortest_distances_Å": {"its Mo to an inhibitor's H": 2.91}, "height_of_its_Mo_above_the_undisturbed_layer's_highest_heavy_atom_Å": 2.5, "bader_charge_of_the_bound_molecule_e": -0.86, "binding_energy_eV": {"r²SCAN+rVV10": -1.92, "rev-vdW-DF2": -1.47, "optB88-vdW": -1.7, "spread": "0.45 eV (23%)"}, "vibrations": "estimated", "desorption": {"log10_prefactor_per_second_at_400_C": 16.8, "log10_rate_constant_per_second": {"r²SCAN+rVV10": [-0.3, 5.9], "rev-vdW-DF2": [4.0, 6.9, 8.7], "optB88-vdW": [1.8, 5.2, 7.3]}}}, "note_on_the_rates": "They take the molecule to wait as the bound ion, whose coverage isn't known. An empty site's rate, which is an upper limit, has a log10 of -2.4 at 400 °C in r²SCAN+rVV10.", "notes_on_the_results": {"doubts": ["The bound precursor is partly or wholly an ion, with no bond to the face or the layer. Such ions repel, so this binding holds only for about one to a cell, and doesn't show that they would fill the sites. No hybrid checked that transfer of charge, which semilocal functionals tend to overstate."]}}}, "precursor_on_a_layer_with_one_molecule_missing": {"Mo(110)": {"cell": "1.54 nm², with 144 atoms in the slab and its layer, 2×2 k-points and a cutoff of 540 eV", "not_searched": ["No further reaction was searched, since in the learned potential the precursor reacts freely with the face itself."], "whole_molecule": {"held_by": "bonding of its Cl to the face's Mo and bonding of its Mo to an inhibitor's O", "shortest_distances_Å": {"its Cl to the face's Mo": 2.42}, "height_of_its_Mo_above_the_undisturbed_layer's_highest_heavy_atom_Å": 0.4, "bader_charge_of_the_bound_molecule_e": -1.38, "binding_energy_eV": {"r²SCAN+rVV10": -3.76, "rev-vdW-DF2": -2.92, "optB88-vdW": -3.13, "spread": "0.84 eV (22%)"}, "vibrations": "estimated", "desorption": {"log10_prefactor_per_second_at_400_C": 18.1, "log10_rate_constant_per_second": {"r²SCAN+rVV10": [-16.9, -9.0, -4.1], "rev-vdW-DF2": [-8.8, -2.8, 1.0], "optB88-vdW": [-10.8, -4.3, -0.3], "spread": [8.1, 6.2, 5.1]}}}, "fastest_reaction_by_r²SCAN+rVV10_at_400_C": {"equation": "MoCl₅ → MoCl₄* + Cl*", "doubts": ["Some of these results are doubtful; see the notes after them."], "sort": "scission of its Mo–Cl bond", "lengths_at_its_top_Å": {"Mo–Cl, parting": 3.25}, "reaction_energy_eV": {"r²SCAN+rVV10": -3.27, "rev-vdW-DF2": -2.59, "optB88-vdW": -2.67, "spread": "0.68 eV (21%)"}, "vibrations": "from the clean face and estimated", "log10_prefactor_per_second_at_400_C": 13.2, "notes_on_the_results": {"doubts": ["By r²SCAN+rVV10 at 400 °C its product mostly falls back, so its rate rests on the assumed further step, and would be higher if that is quicker, as when its parts move apart on the metal or one of them desorbs.", "Its saddle wasn't followed down to the reactants and the products."]}}}, "TiO₂": {"note": "These take the layer as given, though r²SCAN+rVV10 doesn't show it to stay at 250 or 400 or 550 °C.", "cell": "1.46 nm², with 141 atoms in the slab and its layer, 1×1 k-points and a cutoff of 540 eV", "not_searched": ["The products of an attack at the O that anchors the inhibitor, with a ligand going to the face's Ti didn't keep their bonds as DFT relaxed them."], "whole_molecule": {"held_by": "bonding of its Mo to the face's O and bonding of its Cl to the face's Ti", "shortest_distances_Å": {"its Cl to the face's Ti": 2.84, "its Mo to the face's O": 2.12}, "height_of_its_Mo_above_the_undisturbed_layer's_highest_heavy_atom_Å": -0.6, "bader_charge_of_the_bound_molecule_e": -0.16, "binding_energy_eV": {"r²SCAN+rVV10": -1.2, "rev-vdW-DF2": -1.02, "optB88-vdW": -1.25, "HSE06-D3(BJ)": -1.37, "spread": "0.35 eV (29%)"}, "vibrations": "estimated", "desorption": {"log10_prefactor_per_second_at_400_C": 17.2, "log10_rate_constant_per_second": {"r²SCAN+rVV10": [6.2, 8.6, 10.2], "rev-vdW-DF2": [7.9, 10.0, 11.3], "optB88-vdW": [5.7, 8.2, 9.9], "HSE06-D3(BJ)": [4.5, 7.3, 9.1], "spread": [2.7, 2.2]}}}, "fastest_reaction_by_r²SCAN+rVV10_at_400_C": {"equation": "O–H* + MoCl₅ → O–MoCl₄* + HCl", "doubts": ["Some of these results are doubtful; see the notes after them."], "sort": "exchange of its Cl with the face's O–H", "lengths_at_its_top_Å": {"O–H, parting": 1.68, "H–Cl, forming": 1.33, "Mo–O, forming": 1.74}, "reaction_energy_with_the_by_product_in_the_gas_eV": {"r²SCAN+rVV10": -0.85, "rev-vdW-DF2": -0.72, "optB88-vdW": -0.85, "HSE06-D3(BJ)": -1.17, "spread": "0.45 eV (53%)"}, "desorption_barrier_of_the_by_product_eV": {"r²SCAN+rVV10": 0.43, "rev-vdW-DF2": 0.47, "optB88-vdW": 0.54, "HSE06-D3(BJ)": 0.47, "spread": "0.11 eV (26%)"}, "vibrations": "calculated and estimated", "log10_prefactor_per_second_at_400_C": 13.2, "notes_on_the_results": {"doubts": ["Other bonds changed too, or an inhibitor was pushed up, and the energies include that."]}}}}, "comparison": {"about": "These are calculated steps on ideal slabs, and no forecast of whether or where a film grows, even where the methods agree. A rule that we built on such steps called 22 of 50 published cases of selective deposition rightly (44%), where always saying “no selectivity” gets 25. What follows comes from the same states as the rates above. The precursor's uptake is how often an empty site gains it for at least a second. Where the bound molecule stays that long, every collision is assumed to count, less any that a calculated saddle before that state turns back. Otherwise it's the collisions times the chance of its likeliest reaction that leaves its central atom there. It has a range where a product can fall back or carry that atom off, or where the whole molecule, if it ignored its neighbours, would fill most sites but leaves within a second, as the further step that uses that state up takes a second or no time. Where r²SCAN+rVV10 has a by-product leave within that second, its calculated exit is the further step, and gives no range. By our own criterion the inhibitor stays where a lone molecule takes the layer's form within 100 s at 100 Pa, and then can't return to the gas within a second. A form that loses an H to a metal, or an acidic one to a bare metallic nitride's N or a metal's adsorbed O (whose hop to the metal is assumed), stays instead unless it's over 0.2 eV uphill in free energy, with that H adsorbed or gone as H₂ at 0.1 Pa, and always where we lack the H's energy. The layer is then taken to be complete, unless heat removes one of its molecules, or takes one over the top of a scission on a metal (other than a β hydrogen's), within a second, which may only thin it, and the precursor then has no rate. Nor has it where a form that wouldn't last crosses such a top, or loses one of two fragments other than H, sooner than it returns to the gas. Otherwise, where no form stays the surface is taken to be clean, though a few molecules may still break there, and where only another form does, whose layer wasn't calculated, the precursor has no rate. A layer is full by our own cut-off on what a further molecule gains, and a missing molecule's site is as it was before the inhibitor came. Further bonds, cross-links and reactions of a molecule's leftover ligands are left out, and only a few sorts of loss were searched. A form that has given off a by-product is assumed not to return, though on a hydroxylated oxide it might, by taking a neighbouring OH's proton.", "the_inhibitor's_fate": {"Mo(110)": {"note": "These leave out its decomposition, which has no calculated rate.", "r²SCAN+rVV10": ["stays unless it decomposes", "stays unless it decomposes", "stays unless it decomposes"], "rev-vdW-DF2": ["stays unless it decomposes", "stays unless it decomposes", "stays but may not fill its layer"], "optB88-vdW": ["stays unless it decomposes", "stays unless it decomposes", "stays unless it decomposes"]}, "TiO₂": {"r²SCAN+rVV10": ["thins or decomposes", "thins or decomposes", "thins or decomposes"], "rev-vdW-DF2": ["thins or decomposes", "thins or decomposes", "thins or decomposes"], "optB88-vdW": ["thins or decomposes", "thins or decomposes", "thins or decomposes"], "HSE06-D3(BJ)": ["thins or decomposes", "thins or decomposes", "thins or decomposes"], "ωB97M-V": ["thins or decomposes", "thins or decomposes", "thins or decomposes"]}}, "log10_of_the_precursor's_uptake_on_Mo(110)_over_that_on_TiO₂": {"without the inhibitor": {"r²SCAN+rVV10": [0.0, 0.4], "rev-vdW-DF2": [0.3, "0.0 to 1.2", "0.1 to 1.9"], "optB88-vdW": [0.0, 0.2, 0.8]}}, "at_400_C": {"without the inhibitor": "By r²SCAN+rVV10, on Mo(110) the precursor binds by 6.8 eV and stays, and is assumed to be taken up at every collision, which is an upper limit, as any barrier on its way in is left out. On TiO₂ the precursor is taken up by reacting (O–H* + MoCl₅ → O–MoCl₄* + HCl), at about 10^4 s⁻¹. Its calculated uptake is within tenfold on the two by r²SCAN+rVV10 and optB88-vdW, but left undecided between the two by rev-vdW-DF2. It's over 1 s⁻¹ on both by all 3 methods."}}}